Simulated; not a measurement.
{"formula": "ScHfCoSi2", "space_group": "C2/m", "property": "magnetocrystalline anisotropy and orbital moments", "method": {"name": "r²SCAN with spin–orbit coupling, in the projected form, by second variation, summed by tetrahedra", "program": "dft", "known_error": "On 20 ferromagnetic metals in our tests, given their measured structures and orders, it had the measured easy direction for 16 and the anisotropy constant within a factor of two for 10, but another order can reverse its sign. r²SCAN has no unique form for spins that can tilt. On 60 random magnets with small cells, in the DFT code but with smearing, older PAW data and coarser k-meshes, the spin–orbit part in its multicollinear form, which we trust less, differed from the projected form's by a median of 21%, and had the other sign for 6. In the projected form, second variation came within 10% of self-consistent runs for 56 of the 58 of those that had both."}, "notes": ["With so heavy an element, second variation can be a third off a self-consistent result.", "The anisotropy is for 0 K, and includes the dipolar energy. We haven't tested the orbital moments against measurements.", "The remaining notes are on the crystal's structure and ground state.", "r²SCAN puts the magnetic metals Cr, Fe and Co too low in energy beside many of their compounds, so one that has been made can seem unstable, most of all where that element is among its competing phases.", "r²SCAN can give a metal moments that are too large, or that the real one lacks, and can choose the wrong order."], "caution": "The crystal's structure or ground state is in some doubt; see the notes after the results.", "structure": {"cell": {"a": 9.734, "b": 3.902, "c": 9.353, "beta": 118.64}, "sites": [["Sc", "4i", 0.0022, 0, 0.1739], ["Hf", "4i", 0.1852, 0, 0.5993], ["Co", "4i", 0.2757, 0, 0.1285], ["Si", "4i", 0.3533, 0, 0.9304], ["Si", "4i", 0.4869, 0, 0.6246]], "relaxed_in": "r²SCAN", "starting_structure": "a guess, made by putting other elements into a known structure and scaling its cell"}, "values": {"anisotropy_constant_MJ_per_m3": 0.046, "anisotropy_energy_meV_per_magnetic_atom": 0.022, "easy_axis": "[1 0 0.19]", "hard_axis": "[0.31 0 1]", "direction_is_clear_of_the_k_point_error": true, "spin_magnetisation_T": 0.08, "orbital_moments_μB": {"spins along [1 0 0.19]": {"Hf": -0.007, "Co": 0.04}, "spins along b": {"Hf": -0.009, "Co": 0.03}}}, "ground_state": {"method": "r²SCAN", "program": "dft", "energy_above_hull_meV_per_atom": 3, "magnetic_order": "ferromagnetic", "kind_of_order_is_decided_in_this_method": false}, "notes_on_the_results": {"notes": ["Spin–orbit coupling is added to the collinear state by second variation. In r²SCAN the spin moments within atomic spheres are Hf −0.03, Co 0.67 μB.", "The easiest direction is [1 0 0.19]. Spins along b cost 0.0224 meV per magnetic atom more, and along [0.31 0 1], the hardest, 0.0682. The barrier between the first two is K = 0.046 MJ/m³, to within about 0.016 from the k-points and how they are summed.", "In meV per magnetic atom, the energy along b less that along [1 0 0.19] is made of +0.0230 from spin–orbit coupling in second variation with smearing, +0.0004 from removing the smearing and −0.0010 from the dipolar fields between the atoms (without a sample's shape). Half the change in each element's spin–orbit energy is Sc +0.0010, Hf +0.0158, Co +0.0093, Si +0.0003. That splits what two elements cause together equally between them, and would add up to the first part if second order were exact.", "Orbital moments are means over a site's atoms, projected on orthogonalised (Löwdin) atomic orbitals, in second variation, and positive where parallel to the atom's spin.", "The anisotropy field 2|K|/M would be 1.39 T and the hardness 2.90, but no field, magnetic hardness or energy product is given as a value where μ₀M is under 0.2 T.", "The dipolar part is summed over the spin density of the run without spin–orbit coupling. It leaves out each atom's field on itself, taking an atom to be all the points that lie nearest to it.", "In its projected form, r²SCAN sees the spin density only along the direction that is being tested, so a tilt of the spins away from that direction has no exchange field.", "The finest k-mesh has 2,304 points. The directions' energies are summed on it by tetrahedra, which have no smearing but converge more slowly with the k-mesh. The density, the spin and orbital moments and the elements' shares have a Gaussian smearing of 0.1 eV. The PAW data and the cutoff, of 561 eV, are the defaults of the DFT code.", "The remaining notes are on the crystal's structure and ground state.", "The magnetic order is undecided, since the lowest states are too close to rank with confidence."]}, "run_times": {"this_property": ["r²SCAN single point (10 atoms, 288 k-points, spin-polarised): 30 s on 8 vCPUs (Intel Xeon).", "NumPy and SciPy, dipolar sum over the spin density: 6 s on 8 vCPUs (Intel Xeon).", "r²SCAN single point with force-theorem magnetic anisotropy, continued from the converged state (10 atoms, 288 k-points, 2,304-point k-mesh for the non-self-consistent bands, spin-polarised): 5.2 min on 8 vCPUs (Intel Xeon).", "Together these used 46 vCPU-minutes."]}}